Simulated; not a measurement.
{"fragment": "(CH3)2NNH2", "formula": "C2H8N2", "covered_by": "Me-amd*, 5 in the cell, or 3.1 a nm²", "abbreviations": {"Me-amd": "N,N'-dimethylacetamidinate, C4H9N2"}, "face": "Ru(0001)", "about": "Part of a network of reactions for the thermal atomic layer deposition of Ru on itself. The slab was cut from the crystal at rev-vdW-DF2's lattice (a = 2.711, c = 4.276 Å), and is 6.4 Å thick, with its lowest 50% of atoms held. In rev-vdW-DF2's tests of this slab with Cl, CO and an adatom, a finer k-mesh than the energies' moved an energy of adsorption by up to 0.01 eV (0.5%), a wider cell (where the site was the same) by 0.01 eV (0.6%), and more held layers by 0.07 eV (3.3%), where the percentages are of those energies' mean size.", "method": "Plane-wave PAW DFT in our DFT code. rev-vdW-DF2 made the structures and vibrations, from starts that learned potentials proposed, and r²SCAN+rVV10, optB88-vdW and RPBE are single points on those structures. optB88-vdW is close kin to rev-vdW-DF2, so their agreement shows little. RPBE has no dispersion, so it binds large fragments too weakly, to the slab and to each other. A star marks what is adsorbed. Energies are electronic, with no zero-point energy unless they say so. PET-MAD ran with D3 dispersion. The slab is Ru100, with its lowest 50 atoms held, in a cell of 1.59 nm² by 25 Å, with a dipole correction. Its k-mesh is 2×2 shifted for structures and 3×3 shifted for energies, which are extrapolated from a Gaussian smearing of 0.2 eV. Each energy had a search for lower electronic states. rev-vdW-DF2's also tested for a magnet, and the other methods have spin only where it found one. In a bond or a structure the slab's atoms are marked (s) and the layer's (l), and z is from the slab's highest atom under the layer alone. Atoms count as bonded within 1.22 times the sum of their covalent radii plus 0.1 Å, and hollows of different stacking aren't told apart. Wavenumbers are with the slab held still, so by the reduced mass the stretch of a bond to one of its atoms is too low, by up to about half where that atom is much the lighter. The layer is held still too, so the stretch of a heavy atom's bond to one of its light atoms can be several times too low. The layer's copies are spectators, and whatever the equation names is added to them. Every structure has that same count, which stay whole on the slab but are arranged anew, and its energy is taken against the layer alone, as its own search arranged it, which needn't be the lowest way. What is added can squeeze the spectators into the rest of a small cell, which can cost more than on a wide face at this coverage. Only a metal atom that is added, bare or in a complex, may bond to spectators, and not if one of its ligands is their like. Any other bond to one counts as another species, and so as another step. Whether such a layer would form, or last at a process's temperature, isn't tested here.", "the_layer_alone_in_rev-vdW-DF2": {"copies_by_their_bonds": {"N to 1 Ru (×2)": 3, "N to 1 Ru; N to 2 Ru": 2}}, "known_errors": ["Against 9 binding energies of H, O and small molecules on Ru, Rh and Ir, derived from measurements, the mean absolute error was 0.33 eV (29% of the mean size) in rev-vdW-DF2, 0.49 (43%) in r²SCAN+rVV10, 0.33 (29%) in optB88-vdW and 0.29 (25%) in RPBE. In rev-vdW-DF2, all of them were too strong. RPBE's error is mostly that of NH₃ and two alkanes, which it binds too weakly or not at all. In rev-vdW-DF2, 7 differences between them of over 0.2 eV (0.61 on average) were 25% off, and 100% had the right sign. So rev-vdW-DF2 missed our pass mark (0.2 eV and 25%, with differences under 50% off and 85% right in sign). Trends between faces are barely tested. No measured case had a halogen, a precursor or a large ligand, or was on Mo or a compound.", "That check is of clean faces. Among spectators only two values were checked, water's binding among O on Ru and CO's barrier to burning among O on Rh (with 0.44 of a layer, against the measured 0.5), and the mean absolute error was 0.18 eV (20% of the mean size) in rev-vdW-DF2, 0.33 (37%) in r²SCAN+rVV10, 0.18 (21%) in optB88-vdW and 0.27 (30%) in RPBE. These are too few for a pass.", "A lower arrangement may exist. A fragment that is no step's reactant has seldom had such a start.", "Of 161 random states and tops on covered faces, a search twice as long from another seed found one lower by over 0.1 eV for 29 (18%), by 1.12 eV at most, and only a higher one for 25. It found one for 1 of the 2 that had none.", "In 14 random cases with no spin in the narrower cells, VASP's r²SCAN+rVV10 gave the saddles' heights over their two ends within 0.008 eV of this program's on average (1.0% of their mean size), and 0.04 eV at worst."], "search": "The learned potential PET-MAD relaxed 73 starts, and then 32 changes to the lowest. Some were set aside, as two spectators came within bonding distance (1 start). Another learned potential relaxed the lowest again. DFT relaxed 4 of the proposed structures.", "reaction": "(CH3)2NNH2(g) → (CH3)2NNH2*", "its_energy_eV": {"covered": {"rev-vdW-DF2": -0.35, "r²SCAN+rVV10": -0.62, "optB88-vdW": -0.43, "RPBE": 1.66, "range": "2.28 eV, 298% of their mean size (0.27 eV without RPBE)", "signs": "differ, but only by RPBE's"}, "clean": {"rev-vdW-DF2": -1.81, "r²SCAN+rVV10": -2.06, "optB88-vdW": -1.81, "RPBE": -0.49}}, "rise_from_the_clean_face_eV": {"rev-vdW-DF2": 1.46, "r²SCAN+rVV10": 1.45, "optB88-vdW": 1.37, "RPBE": 2.15, "range": "0.78 eV, 49% of their mean size (0.09 eV without RPBE)", "signs": "agree"}, "in_rev-vdW-DF2": {"bonded": "N to 1 Ru", "bonded_on_the_clean_face": "N to 1 Ru (×2)", "bonds_to_the_slab_Å": {"N10–Ru(s)": [2.3]}, "own_bonds_Å": {"C1–N5": 1.45, "N5–C6": 1.46, "N5–N10": 1.45}, "bader_charge_e": 0.02, "bader_charges_e": {"C1": 0.31, "N5": -0.65, "C6": 0.33, "N10": -0.69}, "work_function_eV": {"the_layer_alone": 2.63, "with_it": 2.38}, "wavenumbers_cm-1": "83 108 119 137 151 188 236 270 358 419 516 556 773 930 1009 1049 1069 1115 1186 1217 1259 1373 1395 1412 1427 1431 1448 1541 2854 2863 2913 2955 2970 2995 3121 3305", "to_the_nearest_spectators_Å": ["H4–H(l) 2.11", "H3–H(l) 2.38", "N5–H(l) 2.38"], "structure_Å": "C1 0.00 0.00 3.29; H2 0.50 -0.40 2.39; H3 0.37 -0.54 4.18; H4 -1.09 -0.20 3.19; N5 0.32 1.41 3.44; C6 -0.34 1.99 4.60; H7 -0.09 3.06 4.68; H8 0.01 1.48 5.51; H9 -1.45 1.89 4.56; N10 -0.02 2.15 2.25; H11 0.43 3.07 2.31; H12 -1.05 2.32 2.19; Ru(s) 0.35 1.81 0.00; H(l) -3.03 0.59 3.46; H(l) 1.58 -2.39 3.30; H(l) 2.59 0.77 3.78"}, "notes": ["Some of the clean face's values are from a cell of another width."], "run_times": ["a search for a fragment's layers with the learned potential PET-MAD (220 atoms): 5,787 s on 16 vCPUs (AMD EPYC).", "anneals by molecular dynamics, and relaxations with a learned potential, and not DFT (175 atoms): 136 s on one shared H100.", "relaxations with a learned potential, and not DFT, 2 runs (175 to 187 atoms): 2 to 3 s each on one shared H100.", "rev-vdW-DF2 relaxation of a slab in our DFT code, 8 runs (175 to 187 atoms): 208 to 1,004 s each on 16 vCPUs (AMD EPYC, Intel Xeon).", "rev-vdW-DF2 single point on a slab in our DFT code, with a search for lower electronic states, 3 runs (175 to 187 atoms): 58 to 2,075 s each on 16 vCPUs (AMD EPYC, Intel Xeon).", "a search for a fragment's poses with the learned potential PET-MAD (112 atoms): 613 s on 16 vCPUs (AMD EPYC).", "a search for a fragment's poses among spectators with the learned potential PET-MAD (187 atoms): 1,069 s on 16 vCPUs (AMD EPYC).", "r²SCAN+rVV10 single point on a slab in our DFT code, with a search for lower electronic states, 2 runs (175 to 187 atoms): 268 to 311 s each on 16 vCPUs (AMD EPYC).", "optB88-vdW single point on a slab in our DFT code, with a search for lower electronic states, 2 runs (175 to 187 atoms): 117 to 405 s each on 16 vCPUs (AMD EPYC, Intel Xeon).", "RPBE single point on a slab in our DFT code, with a search for lower electronic states, 2 runs (175 to 187 atoms): 86 to 166 s each on 16 vCPUs (AMD EPYC).", "rev-vdW-DF2 force constants of an adsorbate by finite differences in our DFT code, 2 runs (187 atoms): 1,253 to 1,937 s each on 16 vCPUs (AMD EPYC)."]}